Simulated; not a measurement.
{"property": "migration barrier of a dopant or an impurity", "host": "HfSiO4", "host_structure": "zircon-type", "guest": "H", "defect": "interstitial H", "charge": 1, "unpaired_electrons": 0, "choice_of_charge": "A rough first look in r²SCAN tried the charges +1 and −1. This one was taken as the lowest of those over part of the gap. It needn't be the stable one at a given Fermi level.", "definition": "The highest point of the lowest path that was found on which the guest can travel without end in at least one direction, counted from the defect's lowest form (a form is a relaxed local minimum), at a fixed charge and spin. As for diffusion in equilibrium, the path needn't pass through that form, though a guest that starts there has to get out of it first. The guest may take a host atom's site while that atom stays beside it (within 3.3 Å for the lowest form, unless the path has a lower one, and about 4.7 Å on the way, or 0.3 Å more in the larger cell). It leaves out the energy to form the defect, and any trapping at others.", "method": "Plane-wave PAW DFT in our DFT code, on the host's r²SCAN lattice, with the supercell fixed and all atoms free. Forms were relaxed from many starts and joined by climbing-image elastic bands, in r²SCAN at 420 eV, in 96 sites with one mean-value k-point. The search then went on from its low forms and hops in 324 sites with the Γ point. In all it took 62 relaxations and 44 bands in r²SCAN. r²SCAN's barrier is from single points on the deciding structures, at 520 eV with one mean-value k-point. HSE06's adds to each of those the change from r²SCAN to HSE06 in the 96-site cell, where both relaxed the forms and the bands. HSE06 had no search of its own. The barrier has no spin polarisation. Single points at 420 eV, with the searches' k-points, then tested the lowest form and the highest saddle against r²SCAN's triplet and, if that lay under 2.5 eV above, against a start with opposite spins. Warnings about magnetism can come from those. A charged cell has a uniform background, and no correction, which would nearly cancel in a barrier. There is no zero-point, thermal, spin–orbit or added dispersion term.", "known_errors": "Against measured barriers of interstitials, r²SCAN missed 13 in covalent semiconductors, mostly silicon, by 0.11 eV on average (at worst 0.75 too low); 5 of H, Li and He in TiO₂, SnO₂ and In₂O₃ by 0.42 eV on average (at worst 1.15 too low); and 10 loosely measured ones, most in nitrides, by 0.43 eV on average (at worst 1.15 too low). HSE06 did about as well. None was of a halogen or in HfO₂, ZrO₂ or Al₂O₃, and a measured barrier can include trapping or be along a harder direction. The search can miss a lower form or path. A second one, with other random starts and twice the effort, moved 3 of 97 barriers by over 0.1 eV. VASP, on the same structures, came within 0.02 eV of 18 r²SCAN barriers of closed-shell defects in hosts with a gap, on average, and 0.11 at worst.", "migration_barrier_eV": {"r2SCAN": 0.38, "HSE06": 0.39}, "r2SCAN_barrier_is_for_travel": "along [0 0 1]", "directions": {"about": "These are r²SCAN's as relaxed, and those by extent count from form A. Directions and planes are in the conventional cell, and stand for their equivalents, which together may span more dimensions than one path does. All but the lowest had a lighter search, and so are upper bounds.", "r2SCAN_barriers_by_extent_of_travel_eV": {"along [0 0 1]": 0.38, "in all three dimensions": 0.8}}, "path": {"about": "Structures and energies here are r²SCAN's as relaxed, before the final single points, and energies count from form A. A letter stands for all of a form's copies by symmetry, and a hop may be taken either way. Up to five of the lowest forms are listed, with those on the path. Other atoms than those named may lie well off their sites.", "forms": {"A": {"r2SCAN_energy_eV": 0.0, "is": "H between the sites. Nearest to the guest are 1 O at 0.99 Å."}}, "hops": [{"hop": 1, "between": ["A", "A"], "largest_moves": "H by 1.6 Å", "r2SCAN_energies_along_it_eV": [0.0, 0.1, 0.38, 0.16, 0.0], "is_the_highest": true}], "a_sequence_of_hops_that_repeats": [1], "at_the_highest_saddle": "Nearest to the guest are 2 O at 1.22 to 1.23 Å."}, "r2SCAN_as_relaxed_by_sites_in_the_supercell_eV": {"96": 0.38, "324": 0.38, "96, for the larger cell's form and saddle": 0.38}, "structures": {"about": "The cells are the host's r²SCAN ones. The atoms are those within 4.5 Å of the guest, in Å from it, as r²SCAN relaxed them. The saddle needn't lie beside the lowest form.", "space_group": "I4_1/amd (141)", "conventional_cell_ang": [[6.582, 0.0, 0.0], [0.0, 6.582, 0.0], [0.0, 0.0, 5.971]], "supercell_ang": [[-9.872, 9.872, 8.957], [9.872, -9.872, 8.957], [9.872, 9.872, -8.957]], "lowest_form": ["H 0.00 0.00 0.00", "O 0.98 -0.12 0.07", "O -1.85 -0.14 -0.42", "Si 1.27 -1.47 -0.94", "O -0.78 -1.38 1.70", "O -0.77 1.94 1.04", "O 0.07 1.99 -1.29", "O 0.06 -1.46 -1.99", "Si -2.01 -1.38 0.63", "Hf 1.31 2.08 0.62", "O 1.31 -2.56 0.23", "O 1.29 0.72 2.48", "Hf 1.28 -1.40 2.19", "Hf -2.02 1.97 -0.88", "O -2.03 -2.57 -0.46", "Si 1.28 1.94 -2.37", "O 2.49 1.93 -1.27", "Hf -2.02 -1.37 -2.39", "O 2.51 -1.33 -1.93", "Si -1.99 1.94 2.11", "O -2.00 0.72 -2.77", "O 1.27 0.71 -3.42", "O -1.99 0.72 3.18", "O -3.20 1.93 1.02", "O -3.22 -1.34 1.69", "O 3.31 -1.30 1.65", "O 3.36 1.93 1.04", "O 1.30 3.16 2.53", "O 0.07 -1.36 4.04", "O 1.29 4.06 0.20", "Si 1.29 1.92 3.59", "Hf 1.28 -1.35 -3.90", "Hf -2.02 -1.35 3.62", "O 1.29 -3.44 2.55"], "highest_saddle": ["H 0.00 0.00 0.00", "O -0.69 -0.69 -0.73", "O 0.31 1.05 0.56", "Hf -0.96 1.39 -1.44", "Si -0.88 -2.06 0.18", "Si -0.95 1.26 1.65", "O 0.33 -2.07 1.25", "O 1.16 1.31 -1.76", "O 2.37 -0.79 -0.29", "O -2.11 1.33 0.52", "Hf 2.46 1.29 0.13", "O -0.96 0.05 2.71", "O 2.42 0.06 2.04", "O -2.11 -2.03 1.21", "O 1.17 -2.00 -2.44", "O -0.91 0.07 -3.24", "Si 2.39 -2.01 -1.36", "O -0.90 -3.17 -0.98", "Hf 2.42 -2.02 1.64", "O -0.87 3.37 -0.94", "Hf -0.87 -2.04 -2.91", "O -2.99 1.29 -1.80", "O -0.85 2.50 2.67", "Hf -0.89 -2.03 3.15", "Si 2.38 1.29 -2.85", "O 2.37 2.48 2.02", "O 2.40 -3.22 -0.28", "O 2.38 3.35 -0.29", "Si 2.39 1.28 3.12", "O 3.60 1.28 -1.77", "O -0.92 2.51 -3.29", "O 1.19 -2.00 3.55", "O -4.17 -0.78 -0.28", "O -2.92 -1.95 -2.41", "Hf -4.21 1.29 0.14"]}, "warnings_in_any_run_including_those_set_aside": {"cutoff_below_recommended": "The cutoff of 420 eV is below the recommended 500 eV.", "changed_orbitals": "An atom's p, d or f electrons moved to other orbitals or atoms between two SCF runs.", "barrier_in_doubt": "The path is highest at an end point, so it has no barrier, to the accuracy of force_tolerance.", "neb_end_point": "The last end point is at least 0.284 eV higher than another geometry on the same side of the energy maximum, so the barrier from this end point is underestimated.", "lost_moment": "An atom or the cell lost its initial magnetic moment."}, "run_times": ["a first look at one charge, with several r²SCAN relaxations side by side, in our DFT code (97 atoms): 216 s on 16 vCPUs (AMD EPYC).", "a stretch of the search, which is many r²SCAN relaxations and elastic bands, in our DFT code, 2 runs (97 to 325 atoms): 2,396 to 3,520 s each on 16 vCPUs (AMD EPYC).", "r²SCAN single point, in our DFT code, 2 runs (97 atoms): 27 s each on 16 vCPUs (AMD EPYC).", "r²SCAN single point, at the higher cutoff and on the finer mesh, in our DFT code, 2 runs (325 atoms): 139 to 141 s each on 16 vCPUs (AMD EPYC).", "relaxations in r²SCAN and then in HSE06, in our DFT code (97 atoms): 99 s on 16 vCPUs (AMD EPYC).", "elastic bands in r²SCAN and then in HSE06, with their ends' relaxations, in our DFT code (97 atoms): 398 s on 16 vCPUs (AMD EPYC).", "HSE06 single point, in our DFT code (97 atoms): 66 s on 16 vCPUs (AMD EPYC).", "r²SCAN single points that test a closed shell against spin-polarised states, in our DFT code, 3 runs (97 to 325 atoms): 81 to 468 s each on 16 vCPUs (AMD EPYC)."]}